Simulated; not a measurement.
{"formula": "MgCo2(PO4)2", "space_group": "P2_1/c", "property": "band gap", "method": {"name": "HSE06, without phonons or spin–orbit coupling", "program": "dft", "known_error": "In our tests on 44 magnetic insulators of 3d metals, HSE06 missed the measured gap, mostly an edge of absorption, by 0.7 eV on average, and was usually too wide."}, "notes": ["Whether the gap is direct is judged in the zone of the magnetic cell, which is twice as large as the crystal's primitive cell and folds its bands.", "Excitations within a partly filled d shell can absorb light far below this gap.", "The remaining notes are on the crystal's structure and ground state.", "r²SCAN+U can choose the wrong magnetic order, or give one to a crystal that really has none."], "structure": {"cell": {"a": 5.08, "b": 8.299, "c": 8.801, "beta": 120.46}, "sites": [["Mg", "2a", 0, 0, 0], ["Co", "4e", 0.0242, 0.1405, 0.6163], ["P", "4e", 0.3394, 0.6941, 0.3012], ["O", "4e", 0.1909, 0.6369, 0.7415], ["O", "4e", 0.196, 0.5791, 0.141], ["O", "4e", 0.2608, 0.6388, 0.4394], ["O", "4e", 0.3139, 0.1948, 0.1221]], "relaxed_in": "r²SCAN+U (U = 2.3 eV on Co)", "starting_structure": "a calculated one from the Materials Project"}, "values": {"band_gap_eV": 4.94, "gap_type": "direct", "least_direct_gap_eV": 4.94, "sizes_of_the_largest_moments_within_atomic_spheres_μB": {"Co": 2.57}}, "ground_state": {"method": "r²SCAN+U", "program": "dft", "energy_above_hull_meV_per_atom": 0, "band_gap_eV": 3.81, "magnetic_order": "antiferromagnetic"}, "run_times": {"this_property": ["HSE06 single point with band energies (52 atoms, 12 k-points, bands at 6 k-points, spin-polarised): 83 s on 32 vCPUs (AMD EPYC)."]}}